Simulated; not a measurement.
{"formula": "GeSi", "space_group": "F-43m", "property": "point defect", "of": {"defect": "Al on Si's site"}, "method": {"name": "DD-RSH-CAM supercell at one k-point, with the atoms held where r²SCAN left them after a search in PBEsol, and corrected for its size", "program": "VASP 6.6.1, with our DFT code for the band gap and the permittivities, and pydefect 0.10.1 for the correction", "known_error": "Four deep acceptors' levels were 0.4 to 1.2 eV deeper than measured."}, "notes": ["Charges from +1 to −1 were calculated, in a supercell of 54 atoms whose images lie 11.8 Å apart. There, at one mean-value k-point, away from Γ, VASP relaxed eight defect structures with PBEsol, and then, with r²SCAN, the best at each charge that the defect held. A relaxation stops, often at its first step in the second functional, once it is predicted to gain under 4 meV more in the first or 8 meV in the second, and that gain is counted. One that runs out of steps may have up to 50 meV left. The size correction (after Kumagai and Oba) uses a static permittivity of 13.0.", "Only the nearest neighbours are listed, so longer bonds may be left out.", "A shallow level's depth isn't the hybrid's own, since the model takes its mass and permittivity from the study in r²SCAN."], "caution": "Some of these results are doubtful; see the notes after them.", "structure": {"cell": {"a": 5.545}, "sites": [["Ge", "4a", 0, 0, 0], ["Si", "4c", 0.25, 0.25, 0.25]], "relaxed_in": "r²SCAN", "starting_structure": "a calculated one from the Materials Project"}, "values": {"host_band_gap_eV": 1.01, "stable_charges": [0, -1], "transition_levels": [{"charges": "0/-1", "above_valence_band_eV": 0.03, "below_conduction_band_eV": 0.97, "kind": "shallow acceptor"}]}, "ground_state": {"method": "r²SCAN", "program": "our DFT code", "energy_above_hull_meV_per_atom": 13, "magnetic_order": "none"}, "notes_on_the_results": {"notes": ["VASP then ran DD-RSH-CAM on two of the defect's structures and on the perfect cell, with the atoms held. Those are the states that were stable in r²SCAN or might become so, and the hybrid hasn't tested any other charge. The valence-band top is the perfect cell's highest level, moved by r²SCAN's step from its k-point to the true top, and the gap of 1.0 eV is DD-RSH-CAM's by our DFT code. DD-RSH-CAM's share of exact exchange falls from 100% at short range to 8% at long range, which is the inverse of the crystal's electronic permittivity, and is half way between at 0.4 Å.", "As the Fermi level rises through the gap, the defect's charge goes from 0 to −1. (0/−1) is shallow: no deeper state of its hole was found, and a hydrogen-like model with a calculated band mass of 0.4 free-electron masses binds it by roughly 0.032 eV. No positive state was found to be stable in the gap.", "Counting from the valence-band top, the study from r²SCAN's energies, in HSE06's gap of 1.1 eV, has (0/−1) shallow, about 0.032 eV from the valence-band top by a hydrogen-like model.", "At a charge of −1, it has 4 Ge at 2.42 Å, where Si had 4 Ge at 2.40 Å.", "In DD-RSH-CAM some of the charge is in a band at a charge of 0, so that state is left out.", "These further numbers aren't settled. A state at a charge of 0 isn't counted, since some of the charge is in a band. If it is counted, then by DD-RSH-CAM's own states, at 0 and −1, (0/−1) lies 0.24 eV above the valence-band top. The energy of so spread a hole depends on the cell. At its one k-point, the perfect crystal's highest filled level lies 0.18 eV below the valence-band top, and the hole gains up to 0.14 eV by exchange with itself.", "Another form of this crystal is 5 meV per atom lower, so this one may be unstable to a distortion that this supercell can't hold.", "The remaining notes are on the crystal's structure and ground state.", "At its size, the gap in r²SCAN is typically 20 to 40% too narrow, by our tests, and can be under half the real one."]}, "run_times": {"this_property": ["Our DFT code, r²SCAN DFPT permittivity and Born charges with their ground state (2 atoms, 7×7×7 k-mesh, 10×10×10 k-mesh for the density and further k-points of its own for the field's response): 20 s on 4 vCPUs (Intel Xeon Platinum 8488C).", "Our DFT code, RPA@r²SCAN dielectric matrix at one q-point with its ground state (2 atoms, 2×2×2 k-mesh, 383 empty bands, 150 eV screening cutoff): 2 s on 4 vCPUs (AMD EPYC).", "Our DFT code, DD-RSH-CAM single point (2 atoms, 7×7×7 k-mesh): 4 s on 16 vCPUs (AMD EPYC).", "Our DFT code, DD-RSH-CAM's screened stand-in single point with band energies (2 atoms, 7×7×7 k-mesh, bands at 2 k-points): 17 s on 16 vCPUs (AMD EPYC).", "Our DFT code, r²SCAN single point (2 atoms, 6×6×6 k-mesh): 2 s on 4 vCPUs (AMD EPYC 9R05).", "Our DFT code, HSE06 single point with band energies (2 atoms, 7×7×7 k-mesh, bands at 2 k-points): 6 s on 16 vCPUs (AMD EPYC).", "Our DFT code, r²SCAN single point with band energies (2 atoms, 432 k-points, bands at 4 k-points): 3 s on 4 vCPUs (Intel Xeon 6975P-C).", "Our DFT code, r²SCAN DFPT Γ-point phonons, permittivity and Born charges with their ground state (2 atoms, 7×7×7 k-mesh, 10×10×10 k-mesh for the density and further k-points of its own for the field's response): 12 s on 4 vCPUs (Intel Xeon 6975P-C).", "pydefect, finite-size charge corrections, 8 runs: 2 s each on 4 vCPUs, summing to 16 s.", "Its runs, timed or not, include those on the perfect crystal, and the semilocal search for the defect's structures."]}}